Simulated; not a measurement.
{"material": "amorphous Ge₃₃Se₅₉Te₈", "nominal_atomic_percent": {"Ge": 33.0, "Se": 59.0, "Te": 8.0}, "how_its_cells_were_made": "A learned potential (a NEP) cooled 6 melts of about 100 atoms (starting temperature 1200 K) at 0.7 K/ps, under 0.3 GPa, and another, PET-MAD, annealed them. VASP, in r²SCAN+rVV10 without spin, then relaxed each glass's atoms and volume at 0 K. The melts were cooled under a load, which was chosen to bring six trial glasses near their measured densities. So fast a quench leaves more disorder than a real glass has, and the composition may really crystallise or unmix.", "cell": "Number 2 of 6. One cell's values scatter about the glass's.", "atoms_in_the_cell": {"Ge": 33, "Se": 59, "Te": 8}, "structure": {"method": "A learned potential's quench, last relaxed in r²SCAN+rVV10 by our DFT code.", "cubic_cell_side_angstrom": 14.481, "positions_angstrom": {"Ge": [[8.08, 8.49, 2.74], [7.18, 5.38, 7.07], [2.17, 8.19, 7.51], [1.64, 14.16, 13.91], [5.87, 4.22, 13.74], [6.61, 2.01, 10.51], [1.94, 8.24, 2.52], [5.62, 2.1, 8.1], [1.59, 2.35, 8.33], [4.48, 12.98, 14.18], [9.06, 12.15, 13.16], [6.2, 1.48, 1.75], [0.9, 7.56, 10.78], [0.69, 8.37, 13.75], [9.26, 7.93, 6.06], [4.91, 7.03, 1.22], [10.39, 12.8, 3.1], [0.18, 2.14, 1.35], [8.49, 6.64, 0.14], [13.85, 13.89, 8.17], [13.08, 2.54, 6.29], [8.76, 7.67, 9.04], [8.03, 10.75, 11.08], [12.85, 13.5, 1.31], [5.36, 0.4, 4.48], [11.24, 12.13, 10.74], [1.89, 10.62, 5.65], [3.91, 4.43, 6.07], [12.51, 3.77, 2.87], [14.31, 5.44, 8.02], [6.85, 11.55, 4.19], [8.55, 14.15, 5.9], [8.57, 13.91, 9.81]], "Se": [[6.23, 0.1, 14.31], [4.77, 12.66, 3.79], [9.35, 11.68, 9.14], [6.13, 9.31, 3.81], [10.71, 0.09, 1.52], [6.93, 6.18, 12.88], [8.87, 5.69, 5.44], [3.82, 9.44, 6.37], [0.99, 2.43, 6.03], [6.41, 14.04, 10.74], [4.07, 4.78, 0.64], [14.42, 7.0, 2.14], [12.42, 4.78, 6.78], [13.23, 11.95, 9.52], [2.74, 13.18, 1.29], [2.68, 9.08, 0.38], [7.5, 3.2, 0.68], [7.44, 8.77, 7.4], [1.76, 2.06, 14.08], [8.95, 8.54, 11.21], [5.12, 6.45, 6.78], [8.78, 0.94, 8.08], [7.53, 6.17, 2.31], [10.76, 13.19, 5.37], [10.2, 14.11, 11.64], [7.49, 11.96, 6.39], [11.86, 1.97, 4.38], [0.51, 3.79, 3.02], [4.22, 1.95, 3.05], [7.59, 0.86, 3.7], [3.57, 6.83, 3.37], [8.66, 9.02, 0.51], [13.4, 8.63, 0.8], [8.04, 5.4, 9.28], [9.98, 9.02, 4.1], [11.28, 5.65, 3.0], [12.26, 11.48, 2.43], [4.83, 0.21, 6.84], [12.27, 1.15, 8.11], [11.18, 10.86, 12.7], [4.9, 2.99, 11.91], [5.78, 10.97, 14.0], [0.32, 3.84, 9.7], [0.42, 9.66, 11.77], [12.54, 2.84, 0.62], [1.55, 6.1, 6.41], [0.35, 9.67, 7.21], [10.83, 7.97, 7.84], [8.28, 11.98, 2.34], [3.65, 3.58, 8.55], [1.94, 13.0, 5.75], [2.98, 7.54, 9.64], [6.63, 3.21, 6.27], [10.7, 5.72, 14.39], [1.49, 10.43, 3.35], [14.09, 13.14, 5.92], [0.08, 0.07, 2.57], [13.58, 7.31, 9.27], [3.18, 13.45, 12.23]], "Te": [[11.11, 5.89, 11.84], [1.03, 5.98, 12.8], [4.64, 9.57, 12.22], [1.58, 0.02, 9.42], [13.78, 13.14, 13.4], [8.72, 2.65, 12.01], [11.16, 3.28, 11.01], [5.7, 10.64, 9.91]]}}, "density": {"method": "The volume that VASP's r²SCAN+rVV10 gave after the learned potential's quench.", "known_error": "It was about 4% under the measured density in 32 chalcogenide glasses and films.", "g_per_cm3": 4.42}, "thermal_conductivity": {"method": "Calculated by the harmonic theory of Allen and Feldman, in r²SCAN+rVV10 without spin, by our plane-wave PAW DFT code. That relaxed the cell's atoms again at its volume, to 0.003 eV/Å, and found its force constants by perturbation theory, at 300 eV and Γ. They were interpolated to 4×4×4 wavevectors, with the long-ranged forces of the Born charges. A mode's diffusivity sums its couplings to the others by the heat flux, and we gave that sum's delta function a Gaussian's standard deviation of 0.4 meV, which is four spacings of the lower half of the modes. The modes have Bose–Einstein statistics, and the structure is frozen at every temperature. Anharmonicity, the long free paths of sound waves, any electrons' heat and a film's interfaces are left out.", "known_error": "It usually reads low, and it failed its check on changes. For about 35 chalcogenide glasses and films at room temperature, it gave a median of about 0.75 of the measured value, and 0.6 to 1.15 for eight in ten. Most bulk selenides read about 0.7, as did Ge₂Sb₂Te₅, the best-measured film, while one laboratory's films and two Te-rich glasses mostly read high. It followed the changes among bulk Ge–Ga–Se glasses, but among like tellurides it did worse than assuming none. Other temperatures are unchecked, and many such glasses soften or crystallise below 600 K.", "at_300_k_w_per_m_k": 0.139, "along_x_y_and_z_at_300_k_w_per_m_k": [0.122, 0.155, 0.14], "by_temperature_w_per_m_k": {"100 K": 0.124, "150 K": 0.132, "200 K": 0.136, "250 K": 0.138, "300 K": 0.139, "400 K": 0.14, "500 K": 0.141, "600 K": 0.141}}, "dielectric_response": {"method": "Perturbation theory in r²SCAN+rVV10 by our DFT code, on one shifted k-point, with the ions' part from the harmonic modes at Γ. One soft mode can dominate that part in a cell.", "known_error": "These weren't checked against measurements, and defect levels in a quenched cell's gap can inflate them. In 99 chalcogenide cells the electronic constant was a median 6% above that of a method in VASP, and the static one 9%. In this cell, the program warned that the k-points may be too few for this response.", "electronic_dielectric_constant": 7.9, "static_dielectric_constant": 13.0, "mean_born_charges_e": {"Ge": 2.33, "Se": -1.26, "Te": -0.32}}, "run_times": ["r²SCAN+rVV10 relaxation, perturbation theory with a field and Allen–Feldman sums in our DFT code (100 atoms): 1,063 s on 16 vCPUs (AMD EPYC)."]}